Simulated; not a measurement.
{"formula": "Ba2RuZnN", "space_group": "P4/mmm", "property": "optical response and colour of a metal", "method": {"name": "r²SCAN+rVV10", "program": "dft", "known_error": "In our tests on 21 metals, its reflectance near 633 nm missed the measured one by 4 percentage points in the median, but by 19 to 28 in copper, TiN and AuAl₂, and in an earlier test by 38 in VN."}, "notes": ["The spectrum is that of independent particles, without local fields or spin–orbit coupling. The free electrons' damping isn't calculated, but taken as 0.1 eV. The transitions between bands are smeared by 0.1 eV, and their lifetimes, which would smooth peaks and dips, are left out.", "A reflectance is a flat surface's at normal incidence, and the colour is that of its mirror reflection in daylight. They and ε are means over polarisations. The film is free-standing and has that mean ε, and the sunlight is AM1.5G. The sphere is far smaller than the wavelength, and a value for a range is a mean over photon energy.", "The lowest plasmon is taken as the first energy at which ε₁ rises through zero with an ε₂ under 2, or under 5 if that zero is sharp. The strongest peak of energy loss can lie far higher."], "structure": {"cell": {"a": 5.712, "c": 3.799}, "sites": [["Ba", "2e", 0, 0.5, 0.5], ["Ru", "1a", 0, 0, 0], ["Zn", "1c", 0.5, 0.5, 0], ["N", "1b", 0, 0, 0.5]], "relaxed_in": "r²SCAN+rVV10", "starting_structure": "a calculated one from the Alexandria database"}, "values": {"unscreened_plasma_energy_of_free_electrons_eV": 4.41, "least_unscreened_plasma_energy_over_polarisations_eV": 3.62, "polarisation_of_plasmon_and_onset": "along c", "lowest_plasmon_eV": 7.61, "interband_onset_eV": null, "reflectance_percent": {"450 nm": 48, "550 nm": 58, "633 nm": 59, "650 nm": 60}, "permittivity_at_633_nm": {"ε1": -6.1, "ε2": 12}, "interband_ε2": {"0.5 eV": 4.4, "0.75 eV": 14, "1 eV": 26, "1.25 eV": 29, "1.5 eV": 22, "2 eV": 11, "3 eV": 5.1, "5 eV": 4.1}, "plasmonic_quality_−ε1/ε2_at_633_nm": 0.52, "colour_CIELAB": {"L*": 80, "a*": -2, "b*": 9, "C*": 10}, "sunlight_absorbed_by_an_opaque_piece_percent": 42, "daylight_through_a_10_nm_film_percent": 40, "width_of_hyperbolic_range_eV": 0.0, "absorption_of_a_small_sphere_in_water_um2_per_um3": {"400 to 700 nm": 33, "700 to 1350 nm": 5.5}, "mean_interband_ε2_from_800_to_2500_nm": 21}, "ground_state": {"method": "r²SCAN+rVV10", "program": "dft", "energy_above_hull_meV_per_atom": 91, "magnetic_order": "none"}, "notes_on_the_results": {"notes": ["The free electrons' plasma energy is 4.41 eV (3.6 across c and 5.7 along c). The plasmon is given for light polarised along c, where the crystal conducts best. That polarisation's ε₁ first rises through zero at 3.66 eV, but with an ε₂ of 4.2 that is too damped to count as a plasmon. With such a loss a zero counts only if its width is under a fifth of its energy, and this one's width is 1.23 eV. The lowest zero that is sharp, or has little loss, is the plasmon at 7.61 eV. By axis, the lowest plasmons are: none under 8 eV (a zero at 0.74 eV is too damped) across c and 7.61 eV (a zero at 3.66 eV is too damped) along c.", "Up to 8 eV, the mean ε₂ of the transitions between bands has local peaks of 30 at 1.2 eV and 6.4 at 4.2 eV. For light polarised along c, the ε₂ of the transitions between bands is already over 1 at 0.3 eV, the lowest energy that is looked at, so no onset is given. A clear window, in which it stays under 1 just above the plasmon, is looked for only where the plasmon lies under 5 eV.", "At 633 nm, by axis, ε is −2.8 + 13i across c and −13 + 9.3i along c. Depending on the polarisation, it reflects 51% across c and 74% along c, a contrast of 23 points.", "Between 0.5 and 5 eV, a small sphere of it in water absorbs with its most prominent peak at 3.36 eV, where its cross-section for each volume is 63 μm² per μm³ and ε is −2.1 + 4.6i for the polarisation that absorbs most. By 5 eV that cross-section has risen further, to 90. The sphere's plasmon needs ε₁ near −3.5 and a small ε₂.", "From 6.97 eV to 7.60 eV, ε₁ is negative for one polarisation and positive for another, and that is the widest of several such stretches. But to count as hyperbolic it has to be larger in size than ε₂ in both, and no such range is 0.05 eV wide. Within that stretch it comes nearest at 7.30 eV, where ε is 0.42 + 1.8i across c and −0.77 + 3.3i along c."]}, "run_times": {"this_property": ["r²SCAN+rVV10 single point with independent-particle optics (5 atoms, 504 k-points, 252-point k-mesh for the optics, 79 bands, k·p interpolation between the k-points): 34 s on 4 vCPUs (AMD EPYC)."]}}